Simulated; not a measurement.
{"material": "Zr₂Ni on AlN(0001)", "family": "contacts to nitride semiconductors", "design": {"semiconductor": "AlN", "face": "(0001)", "contact": "Zr2Ni"}, "name": "Zr₂Ni on AlN(0001)", "semiconductor": "AlN", "semiconductor_face": "(0001)", "contact": "Zr2Ni", "contact_structure": "relaxed from COD 1539772", "contact_space_group": "I4/mcm", "spin": "none, so any magnetic order is left out", "terminating_element": null, "segregated_element": null, "method": "Periodic cells of alternating semiconductor and contact, each with two interfaces and its own orientation of the contact, which takes the strain. The learned potential PET-MAD chose each cell's endings and arrangement. Our DFT code then relaxed all but the semiconductor's middle in r²SCAN (PAW, 480 eV). A barrier joins r²SCAN's Fermi level to the bulk's HSE06 band edges through the electrostatic potential in that middle, with spin–orbit coupling in the valence edge. It is the named face's, and the interface energy is the mean of that face's and the opposite one's. The interface energy is against the bulk semiconductor and the strained contact, whose strain energy is the learned potential's, at the chemical potentials given, which are in the middle of any range that is left free, and against the pure element for any added atoms. That with no reservoir has each cell at the potentials that favour it least, of those that the two crystals allow. A relaxation has settled once its forces are under 0.12 eV/Å and the next step promises under 0.03 eV, or once they are under 0.35 eV/Å and two steps have gained under 0.03 eV.", "check_against_measurements": {"summary": "This method failed its comparison with measurements on such contacts. Against published electron barriers of 13 contacts on GaN and AlN, it was 1.16 eV off (root mean square), though studies of n-type and p-type layers differ by more than that among themselves. Within one study, the difference between two contacts was 1.00 eV off, which is worse than the 0.42 eV of predicting none. AlGaN₂, BN, most compounds and interface energies are unchecked. That comparison came before the search was made to favour stoichiometric faces, and a rerun of most of its cases was still worse than predicting none. The calculated gaps of GaN and AlN are 3.15 and 5.61 eV, against a measured 3.43 (Liu et al., MRS Proceedings) and 6.02 (Physical Review B 82, 075208, 2010). So these values are this method's, and aren't known to be a real contact's.", "properties": {}}, "notes": ["on this polar face the barrier is rough, as the potential's slope in the semiconductor's middle is followed in a straight line to the face", "every interface is clean and at 0 K; the search lets the outer 3 to 4 Å of each crystal mix, which for a reactive metal can take up most or all of the contact, as that may be only 11 Å thick", "the search is short and can miss the lowest arrangement, and the barriers have no image lowering or band bending", "the k-mesh is shifted to leave out the zone's centre, so states at a band's very edge aren't sampled; a negative barrier means that the Fermi level lies in the band, and its size is rough", "VASP supplied the band edges' small steps from the k-mesh to the true extrema, and the spin–orbit shift", "in choosing the cells, any more or less N than a stoichiometric face has was priced at whichever end of the semiconductor's range of chemical potentials favours it least", "the search could add or remove outer atoms, so the element that meets the contact needn't be the one that usually ends this face"], "electron_barrier_eV": 2.67, "hole_barrier_eV": 2.94, "hse06_band_gap_eV": 5.61, "interface_energy_J_per_m2": 1.53, "interface_energy_with_no_reservoir_J_per_m2": 1.67, "values_are": "means over the cells", "cells_without_a_result": 0, "barrier_standard_error_eV": 0.16, "barrier_standard_error_is": "from the 0.27 eV by which such a contact's cells usually scatter", "chemical_potentials_against_the_elements_eV": {"Al": -1.63, "N": -1.63, "Zr": -0.23, "Ni": -0.47}, "cells": [{"contact_face": "(110)", "contact_strains_percent": [2.6, 1.8], "area_angstrom2": 25.1, "formula": "Al27N27Ni5Zr10", "electron_barrier_eV": 2.44, "hole_barrier_eV": 3.17, "interface_energy_J_per_m2": 1.34, "rough_electron_barrier_at_the_opposite_face_eV": 1.79, "k_mesh": [6, 6, 1], "largest_force_eV_per_angstrom": 0.047, "relaxation_settled": true, "thickest_mixed_layer_angstrom": 0.0, "contact_atoms": 15, "contact_atoms_over_3.6_angstrom_from_the_semiconductors": 10, "structure_from_the_learned_potential": {"lattice_angstrom": [[0.0, 5.38, 0.0], [-4.659, -2.69, 0.0], [1.538, -0.89, 33.672]], "species": ["Zr", "Zr", "Zr", "N", "N", "N", "Al", "Al", "Al", "N", "N", "N", "Al", "Al", "Al", "N", "N", "N", "Al", "Al", "Al", "N", "N", "N", "Al", "Al", "Al", "N", "N", "N", "Al", "Al", "Al", "N", "N", "N", "Al", "Al", "Al", "N", "N", "N", "Al", "Al", "Al", "N", "N", "N", "Al", "Al", "Al", "N", "N", "N", "Al", "Al", "Al", "Ni", "Zr", "Zr", "Zr", "Ni", "Ni", "Zr", "Zr", "Zr", "Zr", "Ni", "Ni"], "cartesian_positions_angstrom": [[-4.626, 0.907, -13.283], [-3.076, 3.567, -12.049], [-1.546, 0.921, -12.049], [-4.659, -2.634, -10.34], [-3.056, -0.03, -10.339], [-1.601, 2.661, -10.332], [-1.506, 4.456, -9.655], [-4.655, -0.845, -9.657], [-3.152, 1.764, -9.657], [-1.543, 4.477, -7.792], [-4.658, -0.887, -7.793], [-3.116, 1.787, -7.792], [-3.102, -0.003, -7.159], [-0.0, 0.004, -7.159], [-1.558, 2.686, -7.16], [-3.105, -0.002, -5.286], [-0.0, 0.001, -5.286], [-1.555, 2.688, -5.287], [-0.001, 1.794, -4.665], [-1.553, 4.482, -4.665], [-3.107, 1.792, -4.665], [0.0, 1.793, -2.781], [-1.553, 4.483, -2.781], [-3.106, 1.793, -2.781], [-3.106, 0.0, -2.193], [0.0, 0.0, -2.193], [-1.553, 2.69, -2.193], [-3.106, 0.0, -0.294], [0.0, 0.0, -0.294], [-1.553, 2.69, -0.294], [0.0, 1.793, 0.294], [-1.553, 4.483, 0.294], [-3.106, 1.793, 0.294], [0.0, 1.793, 2.193], [-1.553, 4.483, 2.193], [-3.106, 1.793, 2.193], [-3.106, 0.0, 2.781], [0.0, 0.0, 2.781], [-1.553, 2.69, 2.781], [-3.106, 0.0, 4.702], [-0.0, 0.0, 4.687], [-1.553, 2.69, 4.687], [-0.006, 1.79, 5.26], [-1.547, 4.48, 5.26], [-3.106, 1.801, 5.26], [-3.105, 1.808, 7.18], [-1.54, 4.477, 7.181], [-0.012, 1.788, 7.18], [-3.106, 0.001, 7.689], [-1.553, 2.692, 7.755], [-4.658, -2.688, 7.754], [-3.107, 0.001, 9.564], [-1.554, 2.691, 9.712], [0.0, 5.38, 9.71], [-4.628, -0.878, 10.25], [-1.585, -0.877, 10.246], [-3.107, 1.756, 10.25], [-3.105, -0.009, 11.931], [-0.005, 0.013, 12.732], [-1.554, 2.693, 12.731], [-3.101, 0.013, 14.269], [-0.769, 4.041, 14.95], [-3.101, 2.703, 14.949], [-0.771, 1.353, 15.764], [-3.854, 1.325, 17.286], [-2.334, -1.306, 17.289], [-0.769, 1.352, 18.793], [-3.107, 2.686, 19.537], [-0.779, 4.039, 19.542]]}, "structure_relaxed_in_r2scan": {"lattice_angstrom": [[0.0, 5.38, 0.0], [-4.659, -2.69, 0.0], [1.512, -0.915, 33.676]], "species": ["Zr", "Zr", "Zr", "N", "N", "N", "Al", "Al", "Al", "N", "N", "N", "Al", "Al", "Al", "N", "N", "N", "Al", "Al", "Al", "N", "N", "N", "Al", "Al", "Al", "N", "N", "N", "Al", "Al", "Al", "N", "N", "N", "Al", "Al", "Al", "N", "N", "N", "Al", "Al", "Al", "N", "N", "N", "Al", "Al", "Al", "N", "N", "N", "Al", "Al", "Al", "Ni", "Zr", "Zr", "Zr", "Ni", "Ni", "Zr", "Zr", "Zr", "Zr", "Ni", "Ni"], "cartesian_positions_angstrom": [[-4.622, 0.915, -13.507], [-3.071, 3.553, -12.057], [-1.562, 0.942, -12.057], [-4.664, -2.625, -10.288], [-3.052, -0.037, -10.288], [-1.602, 2.662, -10.282], [-1.507, 4.461, -9.652], [-4.655, -0.846, -9.654], [-3.157, 1.764, -9.665], [-1.544, 4.478, -7.758], [-4.658, -0.886, -7.759], [-3.115, 1.788, -7.765], [-3.102, -0.001, -7.172], [0.001, 0.004, -7.172], [-1.558, 2.687, -7.173], [-3.104, -0.001, -5.273], [0.001, 0.002, -5.273], [-1.555, 2.689, -5.273], [-0.0, 1.794, -4.68], [-1.552, 4.483, -4.68], [-3.106, 1.793, -4.679], [0.0, 1.793, -2.781], [-1.553, 4.483, -2.781], [-3.106, 1.793, -2.781], [-3.106, 0.0, -2.193], [0.0, 0.0, -2.193], [-1.553, 2.69, -2.193], [-3.106, 0.0, -0.294], [0.0, 0.0, -0.294], [-1.553, 2.69, -0.294], [0.0, 1.793, 0.294], [-1.553, 4.483, 0.294], [-3.106, 1.793, 0.294], [0.0, 1.793, 2.193], [-1.553, 4.483, 2.193], [-3.106, 1.793, 2.193], [-3.106, 0.0, 2.781], [0.0, 0.0, 2.781], [-1.553, 2.69, 2.781], [-3.105, 0.001, 4.685], [-0.0, 0.0, 4.676], [-1.552, 2.69, 4.676], [-0.003, 1.791, 5.273], [-1.548, 4.48, 5.273], [-3.106, 1.8, 5.273], [-3.105, 1.804, 7.171], [-1.543, 4.479, 7.171], [-0.008, 1.789, 7.171], [-3.105, 0.001, 7.733], [-1.552, 2.691, 7.781], [-4.657, -2.689, 7.781], [-3.104, 0.001, 9.593], [-1.552, 2.69, 9.696], [0.001, 5.381, 9.696], [-4.638, -0.884, 10.283], [-1.57, -0.885, 10.283], [-3.105, 1.773, 10.283], [-3.106, -0.001, 11.955], [-0.003, -0.009, 12.766], [-1.56, 2.694, 12.764], [-3.108, 0.002, 14.294], [-0.786, 4.035, 14.985], [-3.11, 2.681, 14.978], [-0.781, 1.342, 15.755], [-3.882, 1.307, 17.274], [-2.361, -1.319, 17.275], [-0.776, 1.351, 18.758], [-3.109, 2.673, 19.576], [-0.795, 4.047, 19.576]]}}, {"contact_face": "(100)", "contact_strains_percent": [2.6, -4.0], "area_angstrom2": 33.4, "formula": "Al34N34Ni8Zr18", "electron_barrier_eV": 2.89, "hole_barrier_eV": 2.72, "interface_energy_J_per_m2": 1.55, "rough_electron_barrier_at_the_opposite_face_eV": 0.68, "k_mesh": [6, 4, 1], "largest_force_eV_per_angstrom": 0.042, "relaxation_settled": true, "thickest_mixed_layer_angstrom": 0.0, "contact_atoms": 26, "contact_atoms_over_3.6_angstrom_from_the_semiconductors": 16, "structure_from_the_learned_potential": {"lattice_angstrom": [[0.0, 5.38, 0.0], [-6.212, 0.0, 0.0], [-0.013, -1.973, 35.917]], "species": ["Ni", "Ni", "Zr", "Zr", "Zr", "Zr", "N", "N", "N", "N", "Al", "Al", "Al", "Al", "N", "N", "N", "N", "Al", "Al", "Al", "Al", "N", "N", "N", "N", "Al", "Al", "Al", "Al", "N", "N", "N", "N", "Al", "Al", "Al", "Al", "N", "N", "N", "N", "Al", "Al", "Al", "Al", "N", "N", "N", "N", "Al", "Al", "Al", "Al", "N", "N", "N", "N", "Al", "Al", "Al", "Al", "N", "N", "N", "N", "Al", "Al", "Al", "Al", "N", "N", "Al", "Al", "Zr", "Zr", "Ni", "Ni", "Zr", "Zr", "Zr", "Zr", "Ni", "Ni", "Zr", "Zr", "Zr", "Zr", "Ni", "Ni", "Zr", "Zr", "Zr", "Zr"], "cartesian_positions_angstrom": [[-2.343, 4.976, -14.014], [-2.314, 2.284, -14.014], [-4.559, 0.882, -12.349], [-0.093, 3.57, -12.355], [-3.143, 3.572, -11.983], [-1.51, 0.88, -11.982], [-4.66, 2.702, -10.364], [-6.21, 0.013, -10.364], [-1.554, 2.675, -10.332], [-3.104, 5.364, -10.332], [-6.182, 1.807, -9.668], [-4.687, 4.496, -9.668], [-3.131, 1.775, -9.644], [-1.526, 4.465, -9.643], [-4.663, 4.483, -7.808], [-6.207, 1.794, -7.807], [-3.109, 1.791, -7.797], [-1.549, 4.481, -7.797], [-3.108, 5.376, -7.159], [-1.552, 2.686, -7.159], [-4.661, 2.692, -7.156], [-6.21, 0.003, -7.156], [-3.106, 5.378, -5.293], [-4.659, 2.69, -5.291], [-0.0, 0.001, -5.291], [-1.553, 2.688, -5.293], [-4.66, 4.483, -4.662], [0.0, 1.793, -4.662], [-1.553, 4.482, -4.663], [-3.107, 1.792, -4.663], [-4.659, 4.483, -2.781], [0.0, 1.793, -2.781], [-1.553, 4.483, -2.781], [-3.106, 1.793, -2.781], [-3.106, 5.38, -2.193], [-4.659, 2.69, -2.193], [0.0, 0.0, -2.193], [-1.553, 2.69, -2.193], [-3.106, 5.38, -0.294], [-4.659, 2.69, -0.294], [0.0, 0.0, -0.294], [-1.553, 2.69, -0.294], [-4.659, 4.483, 0.294], [0.0, 1.793, 0.294], [-1.553, 4.483, 0.294], [-3.106, 1.793, 0.294], [-4.659, 4.483, 2.193], [0.0, 1.793, 2.193], [-1.553, 4.483, 2.193], [-3.106, 1.793, 2.193], [-3.106, 5.38, 2.781], [-4.659, 2.69, 2.781], [0.0, 0.0, 2.781], [-1.553, 2.69, 2.781], [-3.104, 5.381, 4.685], [-4.654, 2.685, 4.689], [-0.0, 0.002, 4.697], [-1.558, 2.691, 4.698], [-4.652, 4.48, 5.246], [0.0, 1.801, 5.259], [-1.558, 4.487, 5.262], [-3.107, 1.786, 5.266], [-4.648, 4.475, 7.151], [-6.21, 1.812, 7.179], [-1.556, 4.492, 7.182], [-3.104, 1.773, 7.203], [-6.196, 0.004, 7.714], [-1.561, 2.703, 7.764], [-4.643, 2.693, 7.76], [-3.105, 5.357, 7.8], [-6.054, 0.02, 9.579], [-1.588, 2.678, 9.641], [-4.472, 4.464, 10.225], [-0.067, 1.765, 10.283], [-3.248, 1.794, 10.608], [-1.234, 4.431, 10.823], [-5.358, 3.055, 12.099], [-5.29, 0.48, 12.232], [-3.314, 4.369, 13.128], [-1.319, 1.678, 13.167], [-4.389, 1.712, 14.366], [-0.242, 4.379, 14.282], [-2.315, 3.04, 15.388], [-2.324, 0.334, 15.386], [-0.281, 1.683, 16.515], [-4.388, 4.371, 16.508], [-1.279, 4.374, 17.65], [-3.396, 1.684, 17.654], [-5.444, 0.334, 18.795], [-5.447, 3.026, 18.796], [-3.386, 4.366, 19.84], [-1.292, 1.675, 19.846], [-4.509, 1.687, 21.066], [-0.173, 4.375, 21.07]]}, "structure_relaxed_in_r2scan": {"lattice_angstrom": [[0.0, 5.38, 0.0], [-6.212, 0.0, 0.0], [-0.052, -1.885, 35.884]], "species": ["Ni", "Ni", "Zr", "Zr", "Zr", "Zr", "N", "N", "N", "N", "Al", "Al", "Al", "Al", "N", "N", "N", "N", "Al", "Al", "Al", "Al", "N", "N", "N", "N", "Al", "Al", "Al", "Al", "N", "N", "N", "N", "Al", "Al", "Al", "Al", "N", "N", "N", "N", "Al", "Al", "Al", "Al", "N", "N", "N", "N", "Al", "Al", "Al", "Al", "N", "N", "N", "N", "Al", "Al", "Al", "Al", "N", "N", "N", "N", "Al", "Al", "Al", "Al", "N", "N", "Al", "Al", "Zr", "Zr", "Ni", "Ni", "Zr", "Zr", "Zr", "Zr", "Ni", "Ni", "Zr", "Zr", "Zr", "Zr", "Ni", "Ni", "Zr", "Zr", "Zr", "Zr"], "cartesian_positions_angstrom": [[-2.377, 4.951, -14.012], [-2.294, 2.244, -14.016], [-4.58, 0.906, -12.272], [-0.084, 3.593, -12.281], [-3.124, 3.596, -11.973], [-1.536, 0.908, -11.975], [-4.66, 2.7, -10.307], [-6.211, 0.011, -10.308], [-1.555, 2.682, -10.276], [-3.105, 5.371, -10.274], [-6.188, 1.807, -9.666], [-4.683, 4.496, -9.666], [-3.128, 1.782, -9.645], [-1.531, 4.473, -9.646], [-4.663, 4.483, -7.773], [-6.208, 1.793, -7.774], [-3.109, 1.794, -7.764], [-1.55, 4.484, -7.764], [-3.108, 5.378, -7.172], [-1.551, 2.688, -7.172], [-4.661, 2.693, -7.167], [-6.21, 0.003, -7.167], [-3.107, 5.38, -5.279], [-4.659, 2.692, -5.276], [0.0, 0.002, -5.276], [-1.552, 2.69, -5.279], [-4.659, 4.484, -4.673], [-0.0, 1.794, -4.673], [-1.553, 4.483, -4.675], [-3.106, 1.793, -4.675], [-4.659, 4.483, -2.781], [0.0, 1.793, -2.781], [-1.553, 4.483, -2.781], [-3.106, 1.793, -2.781], [-3.106, 5.38, -2.193], [-4.659, 2.69, -2.193], [0.0, 0.0, -2.193], [-1.553, 2.69, -2.193], [-3.106, 5.38, -0.294], [-4.659, 2.69, -0.294], [0.0, 0.0, -0.294], [-1.553, 2.69, -0.294], [-4.659, 4.483, 0.294], [0.0, 1.793, 0.294], [-1.553, 4.483, 0.294], [-3.106, 1.793, 0.294], [-4.659, 4.483, 2.193], [0.0, 1.793, 2.193], [-1.553, 4.483, 2.193], [-3.106, 1.793, 2.193], [-3.106, 5.38, 2.781], [-4.659, 2.69, 2.781], [0.0, 0.0, 2.781], [-1.553, 2.69, 2.781], [-3.108, 5.377, 4.668], [-4.656, 2.683, 4.668], [-0.004, 0.002, 4.68], [-1.552, 2.693, 4.677], [-4.658, 4.475, 5.264], [0.003, 1.8, 5.286], [-1.561, 4.485, 5.287], [-3.103, 1.786, 5.273], [-4.663, 4.463, 7.147], [-6.204, 1.804, 7.185], [-1.568, 4.49, 7.189], [-3.09, 1.776, 7.166], [-6.204, -0.006, 7.748], [-1.559, 2.698, 7.795], [-4.624, 2.676, 7.81], [-3.13, 5.37, 7.812], [-6.064, 0.004, 9.603], [-1.532, 2.668, 9.663], [-4.418, 4.531, 10.271], [-0.009, 1.752, 10.291], [-3.172, 1.866, 10.726], [-1.148, 4.403, 10.944], [-5.311, 3.053, 12.115], [-5.218, 0.51, 12.253], [-3.322, 4.365, 13.212], [-1.247, 1.71, 13.199], [-4.383, 1.685, 14.418], [-0.261, 4.41, 14.339], [-2.317, 3.047, 15.425], [-2.305, 0.348, 15.424], [-0.27, 1.712, 16.53], [-4.402, 4.378, 16.512], [-1.293, 4.394, 17.657], [-3.386, 1.692, 17.665], [-5.45, 0.344, 18.8], [-5.463, 3.028, 18.802], [-3.411, 4.372, 19.814], [-1.298, 1.682, 19.856], [-4.529, 1.663, 21.029], [-0.212, 4.351, 21.031]]}}, {"contact_face": "(112)", "contact_strains_percent": [2.0, 1.8], "area_angstrom2": 50.1, "formula": "Al54N54Ni15Zr22", "electron_barrier_eV": 2.67, "hole_barrier_eV": 2.93, "interface_energy_J_per_m2": 1.7, "rough_electron_barrier_at_the_opposite_face_eV": 1.97, "k_mesh": [6, 4, 1], "largest_force_eV_per_angstrom": 0.053, "relaxation_settled": true, "thickest_mixed_layer_angstrom": 0.0, "contact_atoms": 37, "contact_atoms_over_3.6_angstrom_from_the_semiconductors": 24, "structure_from_the_learned_potential": {"lattice_angstrom": [[0.0, 5.38, 0.0], [-9.318, 0.0, 0.0], [4.661, 0.241, 35.774]], "species": ["Zr", "Zr", "Zr", "Ni", "Ni", "Zr", "Zr", "Ni", "Ni", "Ni", "Zr", "Zr", "N", "N", "N", "N", "N", "N", "Al", "Al", "Al", "Al", "Al", "Al", "N", "N", "N", "N", "N", "N", "Al", "Al", "Al", "Al", "Al", "Al", "N", "N", "N", "N", "N", "N", "Al", "Al", "Al", "Al", "Al", "Al", "N", "N", "N", "N", "N", "N", "Al", "Al", "Al", "Al", "Al", "Al", "N", "N", "N", "N", "N", "N", "Al", "Al", "Al", "Al", "Al", "Al", "N", "N", "N", "N", "N", "N", "Al", "Al", "Al", "Al", "Al", "Al", "N", "N", "N", "N", "N", "N", "Al", "Al", "Al", "Al", "Al", "Al", "N", "N", "N", "N", "N", "N", "Al", "Al", "Al", "Al", "Al", "Al", "N", "N", "N", "N", "N", "N", "Al", "Al", "Al", "Al", "Al", "Al", "Ni", "Ni", "Ni", "Ni", "Zr", "Zr", "Zr", "Zr", "Ni", "Ni", "Zr", "Zr", "Zr", "Zr", "Ni", "Ni", "Zr", "Zr", "Zr", "Zr", "Ni", "Ni", "Zr", "Zr", "Zr"], "cartesian_positions_angstrom": [[-6.213, 0.969, -14.84], [-3.069, 2.372, -14.238], [-0.035, 2.376, -14.239], [-3.802, 5.043, -14.137], [-8.618, 5.048, -14.135], [-6.214, 3.644, -13.342], [-1.55, 5.256, -12.472], [-1.552, 2.419, -12.072], [-3.843, 3.628, -12.023], [-8.573, 3.63, -12.023], [-4.623, 0.932, -12.0], [-7.797, 0.936, -11.996], [-0.004, 5.366, -10.387], [-3.103, 5.367, -10.387], [-6.213, 0.077, -10.341], [-4.633, 2.64, -10.34], [-7.788, 2.64, -10.338], [-1.551, 2.704, -10.154], [-7.751, 4.448, -9.701], [-4.673, 4.447, -9.702], [-3.066, 1.791, -9.637], [-0.038, 1.791, -9.636], [-1.553, 4.476, -9.631], [-6.21, 1.848, -9.632], [-4.663, 4.478, -7.822], [-7.761, 4.478, -7.821], [-6.211, 1.807, -7.778], [-3.115, 1.781, -7.768], [-1.553, 4.497, -7.768], [-9.308, 1.781, -7.767], [-6.212, -0.0, -7.182], [-1.553, 2.686, -7.165], [-9.31, 5.376, -7.156], [-4.656, 2.693, -7.157], [-3.114, 5.376, -7.157], [-7.768, 2.693, -7.157], [-6.212, 5.379, -5.298], [-7.764, 2.693, -5.282], [-3.111, 5.375, -5.28], [-4.66, 2.693, -5.282], [0.005, -0.004, -5.28], [-1.553, 2.688, -5.284], [-7.762, 4.483, -4.666], [-0.0, 1.792, -4.67], [-4.662, 4.483, -4.666], [-6.212, 1.793, -4.672], [-1.553, 4.48, -4.67], [-3.106, 1.792, -4.67], [-7.765, 4.483, -2.781], [0.0, 1.793, -2.781], [-4.659, 4.483, -2.781], [-6.212, 1.793, -2.781], [-1.553, 4.483, -2.781], [-3.106, 1.793, -2.781], [-6.212, 5.38, -2.193], [-7.765, 2.69, -2.193], [-3.106, 5.38, -2.193], [-4.659, 2.69, -2.193], [0.0, 0.0, -2.193], [-1.553, 2.69, -2.193], [-6.212, 5.38, -0.294], [-7.765, 2.69, -0.294], [-3.106, 5.38, -0.294], [-4.659, 2.69, -0.294], [0.0, 0.0, -0.294], [-1.553, 2.69, -0.294], [-7.765, 4.483, 0.294], [0.0, 1.793, 0.294], [-4.659, 4.483, 0.294], [-6.212, 1.793, 0.294], [-1.553, 4.483, 0.294], [-3.106, 1.793, 0.294], [-7.765, 4.483, 2.193], [0.0, 1.793, 2.193], [-4.659, 4.483, 2.193], [-6.212, 1.793, 2.193], [-1.553, 4.483, 2.193], [-3.106, 1.793, 2.193], [-6.212, 5.38, 2.781], [-7.765, 2.69, 2.781], [-3.106, 5.38, 2.781], [-4.659, 2.69, 2.781], [0.0, 0.0, 2.781], [-1.553, 2.69, 2.781], [-6.212, 5.385, 4.706], [-7.761, 2.688, 4.687], [-3.109, 5.382, 4.69], [-4.662, 2.688, 4.687], [0.003, 0.002, 4.69], [-1.553, 2.686, 4.68], [-7.767, 4.475, 5.261], [0.001, 1.8, 5.261], [-4.656, 4.475, 5.261], [-6.212, 1.804, 5.28], [-1.553, 4.479, 5.247], [-3.107, 1.8, 5.261], [-1.552, 4.479, 7.144], [-4.653, 4.464, 7.178], [-7.769, 4.464, 7.177], [-9.318, 1.808, 7.175], [-3.106, 1.807, 7.176], [-6.212, 1.813, 7.226], [-6.212, 5.369, 7.695], [-3.095, 0.006, 7.696], [-0.009, 0.006, 7.696], [-1.553, 2.703, 7.757], [-7.787, 2.687, 7.79], [-4.636, 2.687, 7.791], [-6.213, 5.361, 9.575], [-0.018, 0.008, 9.58], [-3.088, 0.008, 9.581], [-1.554, 2.722, 9.692], [-4.61, 2.674, 9.807], [-7.816, 2.675, 9.806], [-4.621, 4.533, 10.208], [-7.804, 4.534, 10.21], [-6.214, 1.756, 10.22], [-1.553, 4.542, 10.247], [-0.091, 1.719, 10.356], [-3.018, 1.718, 10.357], [-6.211, 5.327, 11.836], [-3.718, -0.026, 12.526], [-8.705, 5.349, 12.528], [-1.552, 1.075, 12.539], [-4.702, 2.739, 12.628], [-7.726, 2.74, 12.629], [-1.555, 3.648, 13.216], [-6.216, 5.328, 14.171], [-3.809, 3.852, 14.819], [-8.62, 3.854, 14.82], [-3.103, 1.143, 14.817], [-0.006, 1.147, 14.818], [-6.214, 2.607, 15.567], [-1.555, 3.835, 16.352], [-3.866, 2.517, 17.096], [-8.559, 2.516, 17.096], [-7.75, 5.228, 17.12], [-4.674, 5.23, 17.12], [-1.554, 1.132, 17.842], [-6.213, 2.596, 18.583], [-8.545, 1.201, 19.343], [-3.874, 1.198, 19.344], [-3.044, 3.883, 19.354], [-0.058, 3.887, 19.356], [-6.209, 5.269, 20.07]]}, "structure_relaxed_in_r2scan": {"lattice_angstrom": [[0.0, 5.38, 0.0], [-9.318, 0.0, 0.0], [4.661, 0.282, 35.717]], "species": ["Zr", "Zr", "Zr", "Ni", "Ni", "Zr", "Zr", "Ni", "Ni", "Ni", "Zr", "Zr", "N", "N", "N", "N", "N", "N", "Al", "Al", "Al", "Al", "Al", "Al", "N", "N", "N", "N", "N", "N", "Al", "Al", "Al", "Al", "Al", "Al", "N", "N", "N", "N", "N", "N", "Al", "Al", "Al", "Al", "Al", "Al", "N", "N", "N", "N", "N", "N", "Al", "Al", "Al", "Al", "Al", "Al", "N", "N", "N", "N", "N", "N", "Al", "Al", "Al", "Al", "Al", "Al", "N", "N", "N", "N", "N", "N", "Al", "Al", "Al", "Al", "Al", "Al", "N", "N", "N", "N", "N", "N", "Al", "Al", "Al", "Al", "Al", "Al", "N", "N", "N", "N", "N", "N", "Al", "Al", "Al", "Al", "Al", "Al", "N", "N", "N", "N", "N", "N", "Al", "Al", "Al", "Al", "Al", "Al", "Ni", "Ni", "Ni", "Ni", "Zr", "Zr", "Zr", "Zr", "Ni", "Ni", "Zr", "Zr", "Zr", "Zr", "Ni", "Ni", "Zr", "Zr", "Zr", "Zr", "Ni", "Ni", "Zr", "Zr", "Zr"], "cartesian_positions_angstrom": [[-6.212, 0.912, -14.823], [-3.079, 2.292, -14.217], [-0.027, 2.292, -14.217], [-3.785, 4.965, -14.129], [-8.639, 4.965, -14.13], [-6.212, 3.573, -13.422], [-1.554, 5.081, -12.447], [-1.553, 2.443, -12.054], [-3.89, 3.545, -12.037], [-8.534, 3.546, -12.037], [-4.627, 0.878, -12.012], [-7.797, 0.878, -12.012], [-0.012, 5.378, -10.316], [-3.094, 5.378, -10.316], [-6.212, 0.071, -10.317], [-4.636, 2.64, -10.299], [-7.788, 2.64, -10.299], [-1.553, 2.718, -10.102], [-7.754, 4.447, -9.707], [-4.669, 4.447, -9.707], [-3.07, 1.796, -9.646], [-0.036, 1.796, -9.646], [-1.553, 4.488, -9.599], [-6.212, 1.845, -9.645], [-4.663, 4.48, -7.798], [-7.76, 4.48, -7.798], [-6.212, 1.806, -7.762], [-3.116, 1.786, -7.743], [-1.553, 4.501, -7.722], [-9.307, 1.786, -7.743], [-6.212, 0.002, -7.192], [-1.553, 2.686, -7.175], [-9.306, 5.381, -7.161], [-4.657, 2.694, -7.168], [-3.118, 5.381, -7.161], [-7.766, 2.694, -7.168], [-6.212, 5.382, -5.288], [-7.763, 2.695, -5.272], [-3.114, 5.378, -5.266], [-4.661, 2.695, -5.272], [0.008, -0.002, -5.266], [-1.553, 2.689, -5.272], [-7.761, 4.485, -4.675], [0.0, 1.794, -4.68], [-4.663, 4.485, -4.675], [-6.212, 1.794, -4.681], [-1.553, 4.482, -4.681], [-3.106, 1.794, -4.68], [-7.765, 4.483, -2.781], [0.0, 1.793, -2.781], [-4.659, 4.483, -2.781], [-6.212, 1.793, -2.781], [-1.553, 4.483, -2.781], [-3.106, 1.793, -2.781], [-6.212, 5.38, -2.193], [-7.765, 2.69, -2.193], [-3.106, 5.38, -2.193], [-4.659, 2.69, -2.193], [0.0, 0.0, -2.193], [-1.553, 2.69, -2.193], [-6.212, 5.38, -0.294], [-7.765, 2.69, -0.294], [-3.106, 5.38, -0.294], [-4.659, 2.69, -0.294], [0.0, 0.0, -0.294], [-1.553, 2.69, -0.294], [-7.765, 4.483, 0.294], [0.0, 1.793, 0.294], [-4.659, 4.483, 0.294], [-6.212, 1.793, 0.294], [-1.553, 4.483, 0.294], [-3.106, 1.793, 0.294], [-7.765, 4.483, 2.193], [0.0, 1.793, 2.193], [-4.659, 4.483, 2.193], [-6.212, 1.793, 2.193], [-1.553, 4.483, 2.193], [-3.106, 1.793, 2.193], [-6.212, 5.38, 2.781], [-7.765, 2.69, 2.781], [-3.106, 5.38, 2.781], [-4.659, 2.69, 2.781], [0.0, 0.0, 2.781], [-1.553, 2.69, 2.781], [-6.212, 5.384, 4.693], [-7.762, 2.688, 4.677], [-3.109, 5.381, 4.678], [-4.662, 2.687, 4.677], [0.002, 0.001, 4.678], [-1.553, 2.684, 4.671], [-7.766, 4.476, 5.272], [0.002, 1.797, 5.272], [-4.657, 4.475, 5.272], [-6.212, 1.803, 5.29], [-1.553, 4.477, 5.256], [-3.108, 1.798, 5.272], [-1.553, 4.472, 7.137], [-4.656, 4.467, 7.17], [-7.768, 4.467, 7.17], [-9.317, 1.8, 7.169], [-3.108, 1.8, 7.169], [-6.212, 1.812, 7.211], [-6.212, 5.372, 7.729], [-3.092, -0.002, 7.727], [-0.013, -0.002, 7.727], [-1.553, 2.695, 7.78], [-7.786, 2.687, 7.814], [-4.638, 2.688, 7.814], [-6.212, 5.375, 9.59], [-0.03, -0.004, 9.589], [-3.076, -0.003, 9.589], [-1.553, 2.702, 9.682], [-4.613, 2.686, 9.783], [-7.811, 2.686, 9.783], [-4.616, 4.542, 10.243], [-7.808, 4.542, 10.243], [-6.212, 1.774, 10.264], [-1.553, 4.513, 10.327], [-0.08, 1.718, 10.354], [-3.026, 1.718, 10.354], [-6.212, 5.318, 11.867], [-3.703, -0.001, 12.558], [-8.72, 5.379, 12.559], [-1.553, 1.176, 12.541], [-4.683, 2.745, 12.665], [-7.74, 2.746, 12.665], [-1.553, 3.739, 13.316], [-6.212, 5.334, 14.177], [-3.81, 3.877, 14.848], [-8.613, 3.878, 14.848], [-3.113, 1.162, 14.861], [0.008, 1.162, 14.861], [-6.212, 2.59, 15.612], [-1.552, 3.847, 16.407], [-3.875, 2.512, 17.104], [-8.548, 2.512, 17.104], [-7.735, 5.212, 17.116], [-4.687, 5.212, 17.116], [-1.552, 1.139, 17.828], [-6.21, 2.537, 18.579], [-8.55, 1.179, 19.322], [-3.871, 1.179, 19.322], [-3.044, 3.885, 19.333], [-0.06, 3.884, 19.332], [-6.211, 5.243, 20.052]]}}], "notes_on_the_results": {"notes": ["the search could add or remove atoms at the chemical potentials given, as if from a reservoir, and the interface energy includes what that gained; had the two crystals been their only source, with pure elements left over, the same cells would give 1.67 J/m², or less if those elements reacted in turn"]}, "run_times": ["structure search with the learned potential PET-MAD, 3 runs (69 to 145 atoms): 405 to 737 s each on 16 vCPUs (AMD EPYC).", "r²SCAN relaxation in our DFT code, 3 runs (69 to 145 atoms): 89 to 201 s each on 16 vCPUs (AMD EPYC, Intel Xeon).", "r²SCAN single point in our DFT code (69 atoms): 246 s on 16 vCPUs (Intel Xeon).", "r²SCAN single point in our DFT code, 2 runs (94 to 145 atoms): 49 to 138 s each on 16 vCPUs (AMD EPYC)."]}